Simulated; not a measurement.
{"formula": "EuIrTlH6", "space_group": "F-43m", "property": "effective masses", "method": {"name": "r²SCAN without spin–orbit coupling or phonons, as the bare bands' conductivity masses, averaged over each edge's carriers at 300 K", "program": "The DFT code and BoltzTraP2 26.3.1", "known_error": "We have no test on magnets or on bands as narrow as its holes', whose masses depend strongly on the functional, and whose real carriers often hop as small polarons."}, "notes": ["The distance to the next band is the least at one k-point, among the states within 0.1 eV of the edge.", "A density-of-states mass is that of one band with both spins which would hold as many carriers.", "The moments are held in their order, which a real crystal may have lost at 300 K. Another order, even of nearly the same energy, can halve or double a heavy mass.", "Values are capped at 50 mₑ. A heavier mass is only rough, and the interpolation's noise can make it far too light.", "r²SCAN puts europium's filled 4f states too high, so the holes here may be theirs where a real crystal's aren't.", "The remaining notes are on the crystal's structure and ground state.", "r²SCAN can make the volume of a compound of divalent Eu 5% too small.", "r²SCAN puts europium's filled 4f states too high, so the real gap may be much wider than r²SCAN's.", "With spin–orbit coupling a gap in r²SCAN is usually too narrow, so it needn't be nearer the real one than the gap without.", "r²SCAN can choose the wrong magnetic order, or give one to a crystal that really has none."], "caution": "Some of these results are doubtful; see the notes after them.", "structure": {"cell": {"a": 7.749}, "sites": [["Eu", "4a", 0, 0, 0], ["Ir", "4c", 0.25, 0.25, 0.25], ["Tl", "4b", 0.5, 0.5, 0.5], ["H", "24g", 0.0335, 0.25, 0.25]], "relaxed_in": "r²SCAN", "starting_structure": "a calculated one, made by putting other elements into a structure from the Materials Project or the Crystallography Open Database and relaxing it with the learned potential PET-OMat"}, "values": {"electron_mass_mₑ": 0.48, "electron_density_of_states_mass_mₑ": 0.61, "effective_density_of_conduction_states_at_300_K_per_cm3": 1.2e+19, "conduction_bottom_at": "X", "distance_to_the_next_conduction_band_of_its_spin_eV": 2.34, "distance_to_the_conduction_bottom_of_the_other_spin_eV": 0.18, "hole_mass_mₑ": "over 50", "hole_density_of_states_mass_mₑ": "over 50", "valence_top_at": "L", "distance_to_the_next_valence_band_of_its_spin_eV": 0.0, "distance_to_the_valence_top_of_the_other_spin_eV": 1.36}, "ground_state": {"method": "r²SCAN", "program": "dft", "energy_above_hull_meV_per_atom": 26, "magnetic_order": "ferromagnetic"}, "notes_on_the_results": {"notes": ["Spin–orbit coupling, which is left out, takes much of r²SCAN's gap, so the real masses may be far from these, and even several times lighter.", "The valence band comes within 0.02 eV of its top at X too.", "Holes, whose edge lies at L: 180 mₑ in all directions. Their band comes within 0.02 eV of that edge at X, where the gap counts as direct. Their density-of-states mass, that of one band with both spins which would hold as many carriers as all their valleys do, is 81 mₑ. At the edge's own wavevector, the next band of its spin lies 0.03 eV lower. Among the states within 0.1 eV of the edge, that vertical distance falls to zero. The other spin's edge lies about 1.36 eV lower.", "HSE06 puts the valence top at W, so the holes' masses may differ from these.", "The gap of these bands, 0.24 eV, is well under HSE06's, 2.08, so their edges may be other states than the real ones, or have other shapes."]}, "run_times": {"this_property": ["r²SCAN single point with band energies, 5 runs (9 atoms, 8×8×8 k-mesh, spin-polarised): from 18 s (bands at 1 k-point) to 28 s (bands at 61 k-points) on 4 vCPUs (Intel Xeon), summing to 1.9 min.", "r²SCAN single point with band energies, 2 runs (9 atoms, 8×8×8 k-mesh, bands at 320 k-points, spin-polarised): 16 to 18 s each on 16 vCPUs (Intel Xeon).", "BoltzTraP2, band interpolation and Boltzmann transport (9 atoms, 9 bands, 118 irreducible k-points): 11 s on 4 vCPUs (AMD EPYC).", "Together these used 18 vCPU-minutes."]}}